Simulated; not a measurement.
{"formula": "Ra4Te3Se", "space_group": "Cmmm", "property": "relaxed structure and formation energy", "method": {"name": "r²SCAN+rVV10", "program": "dft", "known_error": "On compounds with a large volume per atom in our tests, it missed measured formation enthalpies by 0.06 eV per atom and volumes by 1.7% on average."}, "notes": ["A learned potential took the relaxation's first steps, and DFT finished it. No distortion of lower symmetry was looked for, except any that an order of spins or orbitals brings, so the crystal may be unstable against one.", "The values with spin–orbit coupling rest on a further run, with no atom moved. All the others leave it out.", "The hull is built from a list of measured and predicted phases of these elements, in the same method. Most of those were relaxed by a learned potential and then loosely by DFT, which in a few left the potential's cell as it was.", "A label such as Ra1 counts that element's sites, in the structure's order.", "The formation energy is relative to bcc Ra, trigonal Te and trigonal Se.", "Our list of phases has no other structure of this formula, so none was compared.", "Nearly all the compounds of Ra from which the hull is built are copies of like elements' compounds, so a missing competing phase is likelier than usual.", "Radium has no stable isotope, so this crystal is radioactive.", "The gap in r²SCAN+rVV10 is typically 20 to 30% too narrow, by our tests.", "With spin–orbit coupling a gap in r²SCAN+rVV10 is usually too narrow, so it needn't be nearer the real one than the gap without."], "values": {"formation_energy_eV_per_atom": -2.044, "energy_above_hull_meV_per_atom": 14, "cohesive_energy_eV_per_atom": 4.16, "band_gap_eV": 2.16, "gap_is_direct": true, "least_direct_gap_eV": 2.16, "density_g_per_cm3": 6.3, "volume_Å3_per_atom": 45.01, "magnetic_order": "none", "formation_energy_with_spin_orbit_eV_per_atom": -2.041, "band_gap_with_spin_orbit_eV": 1.91, "least_direct_gap_with_spin_orbit_eV": 1.91, "dimensions_of_bonding": 3, "is_polar": false, "nearest_neighbours_Å": {"Ra–Se": 3.48, "Ra–Te": 3.56}, "neighbours": {"Ra1": "2 Se at 3.49 Å and 4 Te (2 at 3.56 and 2 at 3.63 Å) [RaSe₂Te₄ octahedron]", "Ra2": "1 Se at 3.48 Å and 5 Te (4 at 3.56 and 1 at 3.63 Å) [RaSeTe₅ octahedron]", "Te1": "6 Ra at 3.63 Å", "Te2": "6 Ra at 3.56 Å", "Se": "6 Ra (2 at 3.48 and 4 at 3.49 Å)"}, "lowest_mixture_of_other_formulas": [{"formula": "RaTe", "space_group": "Fm-3m", "share_of_atoms": 0.75, "formation_energy_eV_per_atom": -1.994, "structure_is_by_analogy": true}, {"formula": "RaSe", "space_group": "Fm-3m", "share_of_atoms": 0.25, "formation_energy_eV_per_atom": -2.251, "structure_is_by_analogy": true}], "energy_above_that_mixture_meV_per_atom": 14}, "structure": {"cell": {"a": 10.067, "b": 14.228, "c": 5.028}, "sites": [["Ra", "4g", 0.2404, 0, 0], ["Ra", "4j", 0, 0.2448, 0.5], ["Te", "2c", 0.5, 0, 0.5], ["Te", "4e", 0.25, 0.25, 0], ["Se", "2d", 0, 0, 0.5]], "relaxed_in": "r²SCAN+rVV10", "before_relaxation": {"source": "a guess, made by putting other elements into another crystal's structure, with its cell estimated from like compounds, by learned potentials and a fit to DFT's volumes", "space_group": "Cmmm", "cell": {"a": 10.114, "b": 14.296, "c": 5.05}, "sites": [["Ra", "4g", 0.2403, 0, 0], ["Ra", "4j", 0, 0.2466, 0.5], ["Te", "2c", 0.5, 0, 0.5], ["Te", "4e", 0.25, 0.25, 0], ["Se", "2d", 0, 0, 0.5]]}}, "notes_on_the_results": {"notes": ["Through its 4 Te and 2 Se, Ra1 shares edges with 12 Ra, and corners with 6 Ra (Ra–Se/Te–Ra 180°). Through its 5 Te and 1 Se, Ra2 shares edges with 12 Ra, and corners with 6 Ra (Ra–Se/Te–Ra 180°).", "The relaxed crystal is itself among the listed phases, one built by analogy with a form of Ba₄Te₃Se.", "No moments survive from a start with parallel spins.", "The band gap is direct, at Γ."]}, "run_times": {"relaxation_and_ground_state": ["The learned potential PET-MAD, first guess at the structure, which DFT may not use (8 atoms): 10 s on 4 vCPUs (AMD EPYC).", "r²SCAN+rVV10 single point, 2 runs (8 atoms): 29 s (16 k-points) and 42 s (32 k-points, spin-polarised) on 4 vCPUs.", "r²SCAN+rVV10 relaxation (8 atoms, 32 k-points, 8 steps): 71 s on 4 vCPUs (AMD EPYC).", "r²SCAN+rVV10 relaxation (8 atoms, 120 k-points, 3 steps): 33 s on 16 vCPUs (Intel Xeon).", "r²SCAN+rVV10 single point with band energies, 2 runs (8 atoms, 32 k-points): 22 s (bands at 33 k-points) and 37 s (bands at 8 k-points) on 4 vCPUs.", "r²SCAN+rVV10+SOC single point with band energies, 2 runs (8 atoms, 16 k-points): 27 s (bands at 9 k-points) and 8.8 min (with a search for the band edges over many further k-points) on 16 vCPUs.", "Together these used 2.9 vCPU-hours."]}}